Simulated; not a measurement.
{"formula": "YInO3", "space_group": "P6_3/mmc", "property": "band gap under pressure", "method": {"name": "r²SCAN, from cells of slightly less and more volume with the shape and atoms relaxed, at 0 K", "program": "dft", "known_error": "In our tests of r²SCAN on nine mostly stiff crystals without moments, the gap's dE/d ln V was on average 1.0 eV from the measured one and its dE/dP 7 meV per GPa, though a soft crystal's error per GPa can be many times that."}, "notes": ["The remaining notes are on the crystal's structure and ground state.", "The gap in r²SCAN is typically 20 to 30% too narrow, by our tests."], "caution": "Some of these results are doubtful; see the notes after them.", "values": {"gap_slope_with_pressure_meV_per_GPa": 26.9, "gap_slope_with_log_volume_eV": -4.26, "least_direct_gap_slope_with_log_volume_eV": null, "hydrostatic_bulk_modulus_GPa": 158}, "structure": {"cell": {"a": 3.639, "c": 12.33}, "sites": [["Y", "2a", 0, 0, 0], ["In", "2c", "1/3", "2/3", 0.25], ["O", "2b", 0, 0, 0.25], ["O", "4f", "1/3", "2/3", 0.0789]], "relaxed_in": "r²SCAN", "starting_structure": "a calculated one from the Alexandria database"}, "ground_state": {"method": "r²SCAN", "program": "dft", "energy_above_hull_meV_per_atom": 26, "band_gap_eV": 2.64, "magnetic_order": "none"}, "notes_on_the_results": {"notes": ["With 2% less and more volume (steps of 0.02 in ln V), and the shape and atoms relaxed, the pressure changes by +3.30 and −3.03 GPa, which is a bulk modulus of 158 GPa. Each 1% of volume changes a by 0.28% and c by 0.43%.", "The r²SCAN gap changes by +84 meV when squeezed and by −86 meV when stretched, so dE/d ln V is −4.26 eV and dE/dP is 26.9 meV per GPa.", "The least direct gap changes by +103 meV when squeezed and by −122 meV when stretched. Those make no single slope. The squeezed side alone gives a dE/d ln V of −5.17 eV and the stretched side −6.08, and neither counts as a result.", "The remaining notes are on the crystal's structure and ground state.", "Another structure of this formula, a measured one (COD 4031663) in space group P6_3cm, lies 22 meV per atom below the crystal."]}, "run_times": {"this_property": ["r²SCAN relaxation in a fixed cell, 5 runs (10 atoms, 300 k-points): from 8 s (1 step) to 13 s (3 steps) on 4 vCPUs (AMD EPYC), summing to 54 s.", "r²SCAN single point with band energies, 3 runs (10 atoms, 98 k-points, bands at 39 k-points): 8 to 9 s each on 4 vCPUs (AMD EPYC), summing to 25 s.", "Together these used 5.3 vCPU-minutes."]}}